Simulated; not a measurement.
{"formula": "ZnBe2S3", "space_group": "Fdd2", "property": "point defect", "of": {"defect": "Be on Zn's site"}, "method": {"name": "HSE06 supercell at one k-point, with the atoms held where r²SCAN left them after a search in PBEsol, and corrected for its size", "program": "VASP 6.6.1, with our DFT code for the band gap and the permittivities, and pydefect 0.10.1 for the correction"}, "notes": ["Charges from +2 to −2 were calculated, in a supercell of 72 atoms whose images lie 10.0 Å apart. There, at one mean-value k-point, away from Γ, VASP relaxed 17 defect structures with PBEsol, and then, with r²SCAN, the best at each charge that the defect held. A relaxation stops, often at its first step in the second functional, once it is predicted to gain under 4 meV more in the first or 8 meV in the second, and that gain is counted. One that runs out of steps may have up to 50 meV left. The size correction (after Kumagai and Oba) uses a static permittivity of 7.7 to 7.8 by axis.", "VASP then ran HSE06 on one of the defect's structures and on the perfect cell, with the atoms held. Those are the states that were stable in r²SCAN or might become so, and the hybrid hasn't tested any other charge. The valence-band top is the perfect cell's highest level, moved by r²SCAN's step from its k-point to the true top, and the gap of 4.1 eV is HSE06's by our DFT code.", "An electron that might trap itself beside it wasn't sought. Only the nearest neighbours are listed, so longer bonds may be left out.", "The remaining notes are on the crystal's structure and ground state.", "The gap in r²SCAN is typically 20 to 30% too narrow, by our tests."], "caution": "Some of these results are doubtful; see the notes after them.", "values": {"host_band_gap_eV": 4.1, "stable_charges": [0], "transition_levels": []}, "structure": {"cell": {"a": 7.148, "b": 21.424, "c": 10.031}, "sites": [["Zn", "16b", 0.0017, 0.1696, 0], ["Be", "8a", 0, 0, 0.0005], ["Be", "8a", 0, 0, 0.4999], ["Be", "16b", 0.0009, 0.1656, 0.4991], ["S", "16b", 0.0018, 0.2576, 0.1332], ["S", "16b", 0.0161, 0.4212, 0.6233], ["S", "16b", 0.0162, 0.0825, 0.6174]], "relaxed_in": "r²SCAN", "starting_structure": "a calculated one from the Alexandria database"}, "ground_state": {"method": "r²SCAN", "program": "our DFT code", "energy_above_hull_meV_per_atom": 19, "magnetic_order": "none"}, "notes_on_the_results": {"notes": ["The defect is neutral at every Fermi level, with no level found in the gap. No positive state was found to be stable in the gap. No negative state was found to be stable in the gap.", "Counting from the valence-band top, the study from r²SCAN's energies, in the same gap, has no level in the gap.", "At a charge of 0, it has 4 S at 2.12 to 2.16 Å, where Zn had 4 S at 2.31 Å.", "HSE06 often makes so wide a gap too narrow, by a few tenths of an eV or, in the widest, by over 2 eV, so levels may lie further from one edge or both than is given, and one just inside the true gap may be missed."], "on_the_method": {"known_error": "This sort of defect wasn't checked systematically, but donors' levels deeper than 0.1 eV were 0.3 eV from measured ones on average, and anion vacancies' 0.5 eV."}}, "run_times": {"this_property": ["Our DFT code, r²SCAN single point (24 atoms, 32 k-points): 13 s on 4 vCPUs (Intel Xeon).", "Our DFT code, HSE06 single point with band energies (24 atoms, 15 k-points, bands at 1 k-point): 45 s on 16 vCPUs (AMD EPYC).", "Our DFT code, r²SCAN single point with band energies (24 atoms, 63 k-points, bands at 4 k-points): 18 s on 4 vCPUs (Intel Xeon).", "Our DFT code, r²SCAN DFPT Γ-point phonons, permittivity and Born charges with their ground state (24 atoms, 32 k-points, further k-points of its own for the field's response): 78 s on 16 vCPUs (AMD EPYC).", "pydefect, finite-size charge corrections, 16 runs: 1 to 4 s each on 4 vCPUs, summing to 47 s.", "Its runs, timed or not, include those on the perfect crystal, and the semilocal search for the defect's structures."]}}